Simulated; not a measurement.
{"formula": "Y3Co4Ni2", "space_group": "P-6m2", "property": "Bader charges", "method": {"name": "r²SCAN, with Bader's analysis of the density", "program": "our DFT code", "known_error": "In our tests on over 100 crystals, our DFT code's and VASP's mean charges of an element differed by 0.01 e in the median, and by about 0.3 e at most, in perchlorates, where our DFT code's match a calculation with all the electrons."}, "notes": ["Sites are numbered by element in the order of the structure's list, and are given only where an element's atoms differ by 0.05 e or more.", "A Bader charge is not an oxidation state: in a salt it's usually smaller, and in an alloy it also counts how the atoms share the space.", "Our own script averages the atoms' charges, and gives any maximum of the density on a bond between two like atoms of a non-metal or metalloid to those atoms.", "Electrons between the atoms, as in an electride, count as an atom's unless the density has a maximum there.", "The remaining notes are on the crystal's structure and ground state.", "r²SCAN puts the magnetic metals Cr, Fe and Co too low in energy beside many of their compounds, so one that has been made can seem unstable, most of all where that element is among its competing phases.", "r²SCAN can give a metal moments that are too large, or that the real one lacks, and can choose the wrong order."], "structure": {"cell": {"a": 3.911, "c": 23.748}, "sites": [["Y", "2g", 0, 0, 0.0834], ["Y", "2g", 0, 0, 0.2514], ["Y", "2g", 0, 0, 0.4188], ["Co", "1c", "1/3", "2/3", 0], ["Co", "1e", "2/3", "1/3", 0], ["Co", "2h", "1/3", "2/3", 0.1672], ["Co", "2h", "1/3", "2/3", 0.3344], ["Co", "2i", "2/3", "1/3", 0.335], ["Ni", "1d", "1/3", "2/3", 0.5], ["Ni", "1f", "2/3", "1/3", 0.5], ["Ni", "2i", "2/3", "1/3", 0.1672]], "relaxed_in": "r²SCAN", "starting_structure": "a calculated one from the Alexandria database"}, "values": {"mean_charges_e": {"Y": 1.7, "Co": -0.82, "Ni": -0.9}, "charges_of_unlike_sites_e": {"Co1": -0.88, "Co2": -0.86, "Co3": -0.68, "Co4": -0.87, "Co5": -0.87, "Ni1": -0.84, "Ni2": -0.84, "Ni3": -0.96}, "mean_basin_volumes_Å3": {"Y": 15.3, "Co": 18.7, "Ni": 18.4}}, "ground_state": {"method": "r²SCAN", "program": "our DFT code", "energy_above_hull_meV_per_atom": 75, "magnetic_order": "ferrimagnetic"}, "run_times": {"this_property": ["Our DFT code, r²SCAN single point with Bader charges (18 atoms, 507 k-points, spin-polarised): 2.9 min on 16 vCPUs (Intel Xeon)."]}}